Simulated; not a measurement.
{"formula": "EuNi2Ga3", "space_group": "Cmcm", "property": "orbital make-up of the electronic states", "method": {"name": "r²SCAN, with Löwdin's projections of the states", "program": "our DFT code", "known_error": "In our tests on 61 crystals, our DFT code and VASP agreed within 0.05 eV on a centre and 1 point on a share nine times in ten, but another choice of orbitals often changes a share by 10 to 60% of itself, and typically moves a centre by 0.1 eV, or by 0.3 for an early metal's d and 0.7 for a metal's p."}, "notes": ["Our DFT code projects the states on free atoms' orbitals, made orthogonal by Löwdin's method, and our own script averages over energy, so counts and shares are approximate.", "A shell's centre is the mean energy of the middle 80% of its filled states, over all its element's atoms, and its marks are the means around their 10% and 90% points. Its count includes its share of the bonds, so a formally empty shell has one too.", "Energies are from the Fermi level, and states are counted down to −12 eV, or −17 for Eu 5d, Ga 4s and Ga 4p. A shell may have gaps between its marks, so its centre is a mean and needn't be a level. Weight in a distant band can pull a mark far out, and the centre too.", "Densities of states are of both spins, and are converged to about 5%, except beside narrow peaks and in dips. Those at the Fermi level are averaged over about 0.1 eV, so beside a steep edge they take in its tail.", "The rest of the states lies in shells that aren't named, such as most elements' outer s, or in no orbital, as between the atoms. Most metals' empty p shells aren't projected on, so their neighbours' counts and shares take in part of that weight.", "The d shell of Eu is wide enough to take in part of the neighbours' states, so its weight in the filled states and at the Fermi level can be too high.", "These states are calculated without spin–orbit coupling, which would split Eu 4f.", "The remaining notes are on the crystal's structure and ground state.", "r²SCAN puts Eu's filled 4f levels too high, which narrows the gap of a compound of divalent Eu or closes it, and its volume can be 5% too small.", "r²SCAN can choose the wrong magnetic order in a metal."], "values": {"filled_shells": {"Eu 5d": {"electrons_per_atom": 1.8, "centre_eV": -2.91, "lower_mark_eV": -8.0, "upper_mark_eV": -0.3}, "Eu 4f": {"electrons_per_atom": 6.8, "centre_eV": -0.4, "lower_mark_eV": -0.6, "upper_mark_eV": -0.3}, "Ni 3d": {"electrons_per_atom": 8.9, "centre_eV": -2.07, "lower_mark_eV": -3.5, "upper_mark_eV": -1.0}, "Ga 4s": {"electrons_per_atom": 1.1, "centre_eV": -6.99, "lower_mark_eV": -9.8, "upper_mark_eV": -3.1}, "Ga 4p": {"electrons_per_atom": 2.2, "centre_eV": -3.41, "lower_mark_eV": -7.7, "upper_mark_eV": -0.7}}, "states_at_the_fermi_level_per_eV_per_atom": 0.59, "mean_states_per_eV_per_atom_in_ranges_from_the_fermi_level": {"−1.5 to 0 eV": 1.52, "−0.3 to 0 eV": 1.03, "0 to 0.3 eV": 0.46, "0 to 1.5 eV": 0.34}, "shares_at_the_fermi_level_percent": {"Ni 3d": 31, "Ga 4p": 27, "Eu 4f": 21, "Eu 5d": 15, "Ga 4s": 2, "the rest": 4}, "states_at_the_fermi_level_per_eV_per_atom_of_its_element": {"Eu 5d": 0.55, "Eu 4f": 0.73, "Ni 3d": 0.55, "Ga 4s": 0.028, "Ga 4p": 0.32}}, "structure": {"cell": {"a": 10.007, "b": 7.738, "c": 5.094}, "sites": [["Eu", "4c", 0, 0.1555, 0.25], ["Ni", "8e", 0.2965, 0, 0], ["Ga", "4c", 0, 0.5612, 0.25], ["Ga", "8g", 0.193, 0.779, 0.25]], "relaxed_in": "r²SCAN", "starting_structure": "a calculated one from the Materials Project"}, "ground_state": {"method": "r²SCAN", "program": "our DFT code", "energy_above_hull_meV_per_atom": 0, "magnetic_order": "antiferromagnetic"}, "notes_on_the_results": {"notes": ["Within 1.5 eV of the Fermi level the density of states, per eV and atom and averaged over about 0.1 eV, is highest (4.39) at −0.40 eV. It stays above half of that from −0.53 to −0.28 eV. Within 1.5 eV of the Fermi level it is lowest (0.23) at +1.00 eV."]}, "run_times": {"this_property": ["Our DFT code, r²SCAN single point with density of states (24 atoms, 140 k-points, 819-point k-mesh for the density of states, spin-polarised): 6.3 min on 16 vCPUs (AMD EPYC)."]}}